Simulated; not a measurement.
{"formula": "Ba3Sb2S7", "space_group": "C2/c", "property": "orbital make-up of the electronic states", "method": {"name": "r²SCAN+rVV10, with Löwdin's projections of the states", "program": "our DFT code", "known_error": "In our tests on 61 crystals, our DFT code and VASP agreed within 0.05 eV on a centre and 1 point on a share nine times in ten, but another choice of orbitals often changes a share by 10 to 60% of itself, and typically moves a centre by 0.1 eV, or by 0.3 for an early metal's d and 0.7 for a metal's p."}, "notes": ["Our DFT code projects the states on free atoms' orbitals, made orthogonal by Löwdin's method, and our own script averages over energy, so counts and shares are approximate.", "A shell's centre is the mean energy of the middle 80% of its filled states, over all its element's atoms, and its marks are the means around their 10% and 90% points. Its count includes its share of the bonds, so a formally empty shell has one too.", "Energies are from the valence-band top, and states are counted down to −17 eV. A shell may have gaps between its marks, so its centre is a mean and needn't be a level. Weight in a distant band can pull a mark far out, and the centre too.", "The shares of the highest filled and the lowest empty state are means over any states that are degenerate with them. Those within 0.3 eV can differ, since a flatter band nearby can outweigh that state.", "The rest of the states lies in shells that aren't named, such as most elements' outer s, or in no orbital, as between the atoms. Most metals' empty p shells aren't projected on, so their neighbours' counts and shares take in part of that weight.", "The empty d shell of Ba is projected on for the shares, and not for the counts.", "The d shell of Ba is wide enough to take in part of the neighbours' states, so its weight in the filled states can be too high.", "These states are calculated without spin–orbit coupling, which would split Ba 5p and Sb 5p.", "The remaining notes are on the crystal's structure and ground state.", "The gap in r²SCAN+rVV10 is typically 20 to 30% too narrow, by our tests."], "values": {"filled_shells": {"Ba 5p": {"electrons_per_atom": 6.0, "centre_eV": -11.85, "lower_mark_eV": -12.6, "upper_mark_eV": -11.0}, "Sb 5s": {"electrons_per_atom": 1.8, "centre_eV": -8.12, "lower_mark_eV": -13.2, "upper_mark_eV": -1.5}, "Sb 5p": {"electrons_per_atom": 2.6, "centre_eV": null, "lower_mark_eV": null, "upper_mark_eV": -0.8}, "S 3p": {"electrons_per_atom": 4.9, "centre_eV": -1.86, "lower_mark_eV": -4.9, "upper_mark_eV": -0.4}}, "shares_within_0.3_eV_of_the_valence_band_top_percent": {"S 3p": 78, "Sb 5p": 9, "Sb 5s": 5, "Ba 5d": 4, "the rest": 3}, "shares_within_0.3_eV_of_the_conduction_band_bottom_percent": {"S 3p": 55, "Sb 5p": 17, "Ba 5d": 6, "Sb 5s": 3, "the rest": 19}, "shares_of_the_highest_filled_state_percent": {"S 3p": 77, "Sb 5p": 10, "Sb 5s": 7, "Ba 5d": 3, "the rest": 3}, "shares_of_the_lowest_empty_state_percent": {"S 3p": 43, "Sb 5p": 25, "Ba 5d": 11, "Sb 5s": 2, "the rest": 19}}, "structure": {"cell": {"a": 18.337, "b": 12.249, "c": 13.159, "beta": 110.14}, "sites": [["Ba", "8f", 0.0982, 0.0038, 0.1727], ["Ba", "8f", 0.1061, 0.4988, 0.1766], ["Ba", "8f", 0.131, 0.2551, 0.4428], ["Sb", "8f", 0.0836, 0.2769, 0.9079], ["Sb", "8f", 0.2304, 0.0283, 0.9897], ["S", "8f", 0.0523, 0.251, 0.6278], ["S", "8f", 0.0542, 0.2539, 0.1804], ["S", "8f", 0.0791, 0.4796, 0.9122], ["S", "8f", 0.0856, 0.0083, 0.9153], ["S", "8f", 0.1418, 0.2517, 0.1137], ["S", "8f", 0.2458, 0.1013, 0.6349], ["S", "8f", 0.2476, 0.1033, 0.362]], "relaxed_in": "r²SCAN+rVV10", "starting_structure": "a calculated one from the Materials Project"}, "ground_state": {"method": "r²SCAN+rVV10", "program": "our DFT code", "energy_above_hull_meV_per_atom": 0, "magnetic_order": "none"}, "notes_on_the_results": {"notes": ["Part of Sb 5p lies far down, among the s bands, which pull its lower mark down to −11.6 eV, and can pull its centre too, which comes out at −3.73 eV, so neither is given as a value.", "The highest energy at which Ba 5p holds most of the states is −11.40 eV, with no empty range between that and the next filled states."]}, "run_times": {"this_property": ["Our DFT code, r²SCAN+rVV10 single point with density of states, 2 runs (48 atoms, 3×3×3 k-mesh, 180-point k-mesh for the density of states): 5.2 to 6.0 min each on 16 vCPUs (AMD EPYC).", "Of these, the runs added for the analysis of the shells (methods run: r²SCAN+rVV10) used 83 vCPU-minutes.", "Of these, the runs added for the analysis of the band edges (methods run: r²SCAN+rVV10) used 95 vCPU-minutes.", "A calculation may also rest on runs that weren't added for it."]}}